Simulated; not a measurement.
{"material": "P-3m1 PtSe₂(0001) on Cmcm La₃TaO₇(110)", "family": "metals on semiconductors and insulators", "design": {"substrate": "La3TaO7", "film": "PtSe2", "fit": 1}, "method": "One abrupt interface between two stoichiometric slabs in vacuum, at 0 K, with the film strained to the substrate. Indices are on the axes of each space group's standard setting. Each crystal was relaxed beforehand in r²SCAN+rVV10 in VASP. The learned potential PET-MAD ranked its faces and endings, and with D3 chose the arrangement, and but for magnetic metals and some other magnets set the film's thinning and inner displacements and each slab's far face, which DFT holds as they are. r²SCAN+rVV10 in our DFT code (PAW, 480 eV, dipole correction) relaxed up to 6 Å on each side of the interface, and the same atoms of each slab alone, for up to three pairs of endings. The values are those of the pair with the highest work of separation less the cost of its two cuts, which is the potential's less what the bare slabs gain in DFT. Band edges are those of the unstrained bulk crystals in HSE06, plus any spin–orbit shift from r²SCAN in VASP, lined up by the atoms' potentials in each slab's middle, and followed to the interface along any field there.", "check_against_measurements": {"summary": "The barriers were compared with published measurements on 249 pairs, whatever face was measured and with a pair's two barriers related by its measured gap, and were 0.45 eV off for electrons and 0.53 for holes (root mean square), with the largest misses on wide gaps. Their differences between two substrates under one metal beat predicting none, though for electrons only narrowly without the gaps of over 5 eV, but those between two metals on one substrate didn't: they were 0.44 eV off against 0.38, though 70% of those measured at 0.2 eV or more had the right sign. The works were compared with those of 62 pairs, mostly from liquid drops on ceramics or glass and then raised by 28% (the median by which the solid metals' calculated surface energies exceed their liquids' measured surface tensions), and were 0.76 J/m² too high on average, most of all on nitrides, SiC and diamond, and their differences were worse than predicting none (1.04 against 0.54 J/m²). The dipole is unchecked. Where two metals' barriers were calculated to differ by 0.65 eV or more, the measured difference was typically a third of that, so a ranking of metals is the calculation's, and may not hold in real contacts. The 25 electron barriers that were calculated at 0.6 eV or less, with 1.5 eV or more for holes, were 0.5 eV too low on average. About a fifth of the library was added after this comparison: most of its magnets, ordered alloys and semimetals, every crystal of over 24 atoms, and those with Pr, Nd or a noble gas. Eleven electron barriers with those metals, seven of them Cr's, were then 0.77 eV off, or 0.43 without Cr on BN, which was 2.2 eV too low. Three more were stopped unfinished.", "properties": {"electron barrier": {"bar": "missed, with an error in a change of substrate of 0.63 eV, against a bar of 0.40 and 1.31 for predicting no change", "least_change_taken_as_resolved": "0.65 eV"}, "hole barrier": {"bar": "missed, with an error in a change of substrate of 0.80 eV, against a bar of 0.40 and 1.71 for predicting no change", "least_change_taken_as_resolved": "0.8 eV"}}, "failed": {"a barrier's change between two metals on one substrate": "an error of 0.44 eV, against a bar of 0.40 and 0.38 for predicting no change", "work of separation": "an error in a change of 1.04 J/m², against a bar of 0.45 and 0.54 for predicting no change"}}, "known_limit": "Against measurements of liquid metals on crystals with a gap, this method's works of separation did worse than predicting no change. They are those of ideal, clean faces, and can be many times the measured ones, above all on diamond, SiC and nitrides.", "warnings": ["Nothing tests how far the two crystals would react in time, or whether this interface could be grown. Other faces, endings or oxygen contents can give very different values."], "caution": "Some of these results are doubtful; see the notes after them.", "substrate": {"formula": "La3TaO7", "space_group": "Cmcm", "lattice_lengths_A": [11.17, 7.529, 7.749], "face": "(110)", "cells_in_the_ending": 1, "outer_planes_before_relaxing": "O, La at 0.7 Å, La at 1.1 Å, O₃ at 1.8 Å (the cut goes through a plane of La₂, and leaves it partly filled, with La)", "on_the_relaxed_bare_face": "each element's outermost atom lies at a depth of 0.0 Å for O, 1.0 Å for La and 3.9 Å for Ta", "hse06_gap_eV": 4.93, "r2scan_rvv10_gap_without_spin_orbit_coupling_eV": 3.94, "spin_orbit_coupling_included": true, "bare_ionisation_energy_eV": 5.67, "bare_electron_affinity_eV": 0.75}, "film": {"formula": "PtSe2", "space_group": "P-3m1", "lattice_lengths_A": [3.73, 3.73, 5.346], "face": "(0001)", "cells_in_the_ending": 1, "outer_planes_before_relaxing": "Se, Pt at 1.3 Å, Se at 2.6 Å", "on_the_relaxed_bare_face": "each element's outermost atom lies at a depth of 0.0 Å for Se and 1.2 Å for Pt", "note": "The lattice lengths are the unstrained crystal's, and the bare levels the strained film's.", "bare_work_function_eV": 5.05}, "fit": "4 cells of PtSe₂(0001) on 1 of La₃TaO₇(110), with [1-100] along [1-10], in 52.2 Å² and 102 atoms; the film is strained by +4.2% and +3.9% in the plane and −5.9% along its normal", "values": {"electron_barrier_eV": 3.49, "hole_barrier_eV": 1.44, "work_of_separation_J_per_m2": 0.47, "shortest_distance_across_A": 2.71, "interface_dipole_eV": 0.81}, "standard_errors": {"electron_barrier_eV": 0.05, "hole_barrier_eV": 0.05, "interface_dipole_eV": 0.05}, "definitions": {"electron_barrier_eV": "The substrate's conduction edge less the Fermi level.", "hole_barrier_eV": "The Fermi level less the substrate's valence edge.", "work_of_separation_J_per_m2": "The energy to part the interface into two relaxed slabs, with the film still strained.", "shortest_distance_across_A": "The shortest distance between an atom of the substrate and one of the film.", "interface_dipole_eV": "How far joining raises the film's levels against the substrate's, from where a common vacuum level puts them.", "standard_errors": "Rough allowances for tied endings, a field in a slab, charge in r²SCAN's bands or a semimetal's gap on the k-mesh. They aren't statistical, and leave out the method's own error."}, "search": ["the learned potential PET-MAD, with D3's dispersion, relaxed 48 placings of 3 pairs of endings, and has a work of separation of 0.69 J/m² for this one", "La₃TaO₇ ends, before relaxing and in one cell of its face, in O, La at 0.7 Å, La at 1.1 Å, O₃ at 1.8 Å (the cut goes through a plane of La₂, and leaves it partly filled, with La)", "PtSe₂ ends, before relaxing and in one cell of its face, in Se, Pt at 1.3 Å, Se at 2.6 Å"], "other_endings": ["in the same DFT with La₃TaO₇ ending in La, LaO at 0.6 Å, O₃ at 1.1 Å, LaO₃ at 2.8 Å (the cut goes through a plane of La₂, and leaves it partly filled, with La), which ranks 0.06 J/m² behind: electron barrier 4.23 eV, hole barrier 0.70 eV, dipole +1.05 eV and work of separation 0.50 J/m², with a bare ionisation energy of 4.70 eV for La₃TaO₇ and Se–O nearest across (its joined cell's furthest atom, of La, moved 0.47 Å)", "in the same DFT with La₃TaO₇ ending in O, La at 0.5 Å, La at 1.0 Å, O at 1.6 Å (the cut goes through a plane of O₃, and leaves it partly filled, with O), which ranks 0.16 J/m² behind: electron barrier 3.67 eV, hole barrier 1.26 eV, dipole +0.99 eV and work of separation 0.44 J/m², with a bare ionisation energy of 5.32 eV for La₃TaO₇ and Se–O nearest across (its joined cell's furthest atom, of O, moved 0.65 Å)"], "bonding": "shortest distance across 2.71 Å (Se–O, the film's atom first); contacts within 1.17 times their covalent radii and 0.7 Å of both atoms' shortest: Se–La 5.7 per nm² at 3.36–3.51 Å, Pt–La 1.9 per nm² at 3.85 Å", "structure": {"cell_A": [[6.735, 0.0, 0.0], [0.0, 7.749, 0.0], [0.0, 0.0, 48.0]], "symbols": "O La La O O O O O O La Ta Ta La O O O O O O O La La La La O O O O O O O La Ta Ta La O O O O O O O La La La La O O O O O O O La Ta Ta La O O O O O O La La O Se Pt Se Se Pt Se Se Pt Se Se Pt Se Se Pt Se Se Pt Se Se Pt Se Se Pt Se Se Pt Se Se Pt Se Se Pt Se Se Pt Se", "substrate_atoms": 66, "positions_from_the_learned_potential_A": [[2.3, 1.43, 6.85], [1.18, 0.0, 7.86], [4.01, 2.03, 8.11], [6.22, 1.35, 8.49], [3.65, 4.16, 9.0], [3.35, 7.59, 8.89], [2.6, 1.98, 10.33], [1.02, 4.25, 10.52], [1.03, 7.42, 10.36], [5.81, 5.77, 10.55], [2.97, 0.01, 10.8], [2.92, 3.9, 10.75], [6.65, 1.97, 10.81], [4.93, 3.63, 11.26], [4.89, 0.26, 11.2], [3.24, 5.85, 11.2], [2.67, 3.63, 12.73], [2.58, 0.29, 12.7], [6.13, 5.84, 12.75], [6.36, 1.94, 13.17], [1.69, 5.81, 13.36], [5.05, 0.0, 13.82], [5.05, 3.87, 13.82], [1.68, 1.94, 14.27], [3.74, 5.81, 14.47], [3.96, 1.94, 14.79], [0.8, 4.14, 15.0], [0.8, 7.48, 15.0], [0.15, 1.94, 16.53], [5.22, 4.14, 16.56], [5.22, 7.48, 16.56], [3.37, 5.81, 16.77], [0.42, 0.0, 16.94], [0.42, 3.87, 16.94], [4.22, 1.94, 17.1], [2.36, 3.61, 17.32], [2.36, 0.27, 17.32], [0.7, 5.81, 17.34], [0.05, 3.61, 18.87], [0.05, 0.27, 18.87], [3.62, 5.81, 19.09], [3.84, 1.94, 19.41], [5.9, 5.81, 19.6], [2.53, 0.0, 20.06], [2.53, 3.87, 20.06], [5.89, 1.94, 20.52], [1.17, 5.76, 20.75], [1.45, 1.96, 21.09], [4.99, 4.15, 21.14], [4.91, 7.52, 21.1], [4.34, 1.96, 22.66], [2.7, 4.09, 22.63], [2.64, 7.51, 22.5], [0.95, 5.82, 23.09], [4.65, 0.0, 23.09], [4.62, 3.88, 23.09], [1.8, 1.87, 23.32], [6.55, 3.53, 23.45], [6.54, 0.36, 23.33], [4.98, 5.85, 23.47], [4.28, 3.75, 24.98], [3.79, 0.26, 24.77], [1.49, 5.11, 25.23], [3.57, 5.96, 25.87], [6.49, 3.86, 26.01], [5.56, 5.6, 26.72], [5.42, 5.66, 41.15], [6.54, 3.72, 39.93], [4.3, 3.72, 38.71], [5.43, 5.67, 36.1], [6.55, 3.73, 34.88], [4.31, 3.73, 33.66], [5.46, 5.67, 31.11], [6.56, 3.73, 29.88], [4.29, 3.69, 28.69], [5.42, 1.79, 41.15], [6.54, 7.6, 39.93], [4.3, 7.6, 38.71], [5.43, 1.79, 36.1], [6.55, 7.6, 34.88], [4.31, 7.6, 33.66], [5.43, 1.79, 31.1], [6.55, 7.6, 29.86], [4.29, 7.63, 28.68], [2.05, 7.6, 41.15], [3.18, 5.66, 39.93], [0.93, 5.66, 38.71], [2.06, 7.6, 36.1], [3.19, 5.67, 34.88], [0.94, 5.67, 33.66], [2.05, 7.59, 31.11], [3.19, 5.67, 29.9], [0.99, 5.67, 28.67], [2.05, 3.72, 41.15], [3.18, 1.79, 39.93], [0.93, 1.79, 38.71], [2.06, 3.73, 36.1], [3.19, 1.79, 34.88], [0.94, 1.79, 33.66], [2.06, 3.73, 31.12], [3.18, 1.79, 29.9], [0.94, 1.8, 28.64]], "relaxed_positions_A": [[2.3, 1.43, 6.85], [1.18, 0.0, 7.86], [4.01, 2.03, 8.11], [6.22, 1.35, 8.49], [3.65, 4.16, 9.0], [3.35, 7.59, 8.89], [2.6, 1.98, 10.33], [1.02, 4.25, 10.52], [1.03, 7.42, 10.36], [5.81, 5.77, 10.55], [2.97, 0.01, 10.8], [2.92, 3.9, 10.75], [6.65, 1.97, 10.81], [4.93, 3.63, 11.26], [4.89, 0.26, 11.2], [3.24, 5.85, 11.2], [2.67, 3.63, 12.73], [2.58, 0.29, 12.7], [6.13, 5.84, 12.75], [6.36, 1.94, 13.17], [1.69, 5.81, 13.36], [5.05, 0.0, 13.82], [5.05, 3.87, 13.82], [1.68, 1.94, 14.27], [3.74, 5.81, 14.47], [3.96, 1.94, 14.79], [0.8, 4.14, 15.0], [0.8, 7.48, 15.0], [0.15, 1.94, 16.53], [5.22, 4.14, 16.56], [5.22, 7.48, 16.56], [3.37, 5.81, 16.77], [0.42, 0.0, 16.94], [0.42, 3.87, 16.94], [4.22, 1.94, 17.1], [2.36, 3.61, 17.32], [2.36, 0.27, 17.32], [0.7, 5.81, 17.34], [0.05, 3.61, 18.87], [0.05, 0.27, 18.87], [3.62, 5.81, 19.09], [3.84, 1.94, 19.41], [5.9, 5.81, 19.6], [2.53, 0.0, 20.06], [2.53, 3.87, 20.06], [5.89, 1.94, 20.52], [1.17, 5.76, 20.77], [1.45, 1.97, 21.13], [5.04, 4.18, 21.23], [4.92, 7.51, 21.16], [4.36, 1.97, 22.72], [2.71, 4.1, 22.74], [2.65, 7.49, 22.54], [0.92, 5.82, 23.08], [4.65, 0.0, 23.11], [4.61, 3.88, 23.12], [1.79, 1.84, 23.34], [6.56, 3.53, 23.59], [6.54, 0.36, 23.39], [4.97, 5.85, 23.57], [4.3, 3.78, 25.07], [3.76, 0.27, 24.81], [1.4, 5.22, 25.36], [3.56, 5.95, 25.83], [6.46, 3.85, 26.03], [5.44, 5.5, 27.04], [5.32, 5.64, 41.04], [6.45, 3.71, 39.82], [4.2, 3.71, 38.61], [5.33, 5.65, 35.99], [6.46, 3.71, 34.77], [4.21, 3.71, 33.55], [5.4, 5.66, 31.1], [6.5, 3.72, 29.87], [4.23, 3.69, 28.66], [5.32, 1.77, 41.04], [6.45, 7.58, 39.82], [4.2, 7.58, 38.61], [5.33, 1.78, 35.99], [6.46, 7.59, 34.77], [4.21, 7.58, 33.55], [5.35, 1.79, 31.08], [6.48, 7.59, 29.86], [4.23, 7.62, 28.67], [1.96, 7.58, 41.04], [3.08, 5.64, 39.82], [0.84, 5.64, 38.61], [1.96, 7.59, 35.99], [3.09, 5.65, 34.77], [0.85, 5.65, 33.55], [1.97, 7.56, 31.11], [3.12, 5.66, 29.89], [0.89, 5.67, 28.65], [1.96, 3.71, 41.04], [3.08, 1.77, 39.82], [0.84, 1.77, 38.61], [1.96, 3.71, 35.99], [3.09, 1.78, 34.77], [0.85, 1.77, 33.55], [1.99, 3.74, 31.1], [3.12, 1.79, 29.91], [0.89, 1.78, 28.62]], "largest_force_eV_per_A": 0.041}, "notes_on_the_results": {"warnings": ["La₃TaO₇'s bare levels, and so the dipole, are those of its partly filled plane, and may be far from a real surface's. So may the line-up, where the crystals hardly bond.", "PtSe₂ has few states at its Fermi level, which its faces, strain or doping can therefore move, and it's calculated without spin–orbit coupling. On this k-mesh its slab shows a gap of 0.11 eV, within which that level is unsure, and the standard errors allow half of it.", "The calculated cell of PtSe₂ differs in shape from its measured one by over 5%, so the fit and the strains may not be the real crystal's."]}, "run_times": ["structure search with the learned potential PET-MAD and D3 (102 atoms): 292 s on 16 vCPUs (AMD EPYC).", "r²SCAN+rVV10 potentials and edges of a bulk crystal in our DFT code (22 atoms): 7 s on 16 vCPUs (AMD EPYC).", "HSE06 band edges of a bulk crystal in our DFT code (22 atoms): 7 s on 60 vCPUs (AMD EPYC).", "r²SCAN+rVV10 relaxation of a slab in our DFT code, 7 runs (36 to 102 atoms): 50 to 865 s each on 16 vCPUs (AMD EPYC, Intel Xeon).", "r²SCAN+rVV10 single point of a slab in our DFT code, 3 runs (102 atoms): 519 to 831 s each on 60 vCPUs (AMD EPYC, Intel Xeon).", "r²SCAN+rVV10 single point of a slab in our DFT code, 4 runs (36 to 66 atoms): 86 to 518 s each on 16 vCPUs (AMD EPYC)."]}